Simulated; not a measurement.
{"formula": "Y3RhO6", "space_group": "R-3", "property": "phonon spectrum", "method": {"name": "harmonic phonons by finite displacements in r²SCAN", "program": "The DFT code for the forces and phonopy 4.13 for the interpolation, with our own scripts for the force constants and sums", "known_error": "In our tests of r²SCAN on insulators without moments, the highest optical frequency at Γ, without any longitudinal shift, was typically 1.3% from the measured one (91 crystals) and the entropy at 298 K 1.2% (62), with nine in ten within about 6 and 4%, but one soft polar mode was 30% too low."}, "notes": ["The force constants are from frozen waves at 4 distinct wavevectors, on a superlattice that is at least 12 Å across.", "The LO–TO splitting is from Born charges and ε∞ found by perturbation theory with r²SCAN.", "The optical frequencies at Γ are without the shift of the longitudinal modes.", "The sums over the modes are given whether or not the crystal survives to each temperature, and leave out anharmonicity and thermal expansion.", "An instability between the calculated wavevectors could be missed, as could a weak one to a uniform strain.", "The Debye temperature is that of a Debye spectrum with the same mean frequency, and can lie far from the usual one, which rests on the sound waves.", "The dispersion's lines are in the reciprocal axes of the conventional cell, and run from Γ up to the wave that doubles the primitive cell. A point with * is interpolated, which is least sure for the lowest branches, and can make a real mode imaginary. At ζ = 0 the longitudinal modes have their shift for that direction.", "Wavevectors q are in the reciprocal axes of the conventional cell.", "The remaining notes are on the crystal's structure and ground state.", "In our tests on compounds of Rh, Ir, Pd, Pt or Au with oxygen or a halogen, the gap in r²SCAN was typically 30 to 50% narrower than HSE06's, which may itself be too wide."], "values": {"has_imaginary_modes": false, "highest_frequency_cm-1": 644, "optical_frequencies_at_gamma_cm-1": [116, 116, 123, 132, 152, 152, 165, 165, 165, 171, 194, 194, 205, 224, 224, 239, 247, 247, 257, 257, 259, 280, 280, 303, 310, 310, 347, 356, 356, 361, 363, 363, 366, 376, 400, 400, 402, 402, 412, 414, 443, 454, 454, 475, 475, 487, 487, 492, 520, 543, 543, 568, 568, 589, 594, 594, 620], "highest_longitudinal_frequency_at_gamma_cm-1": 644, "frequencies_at_zone_boundary_cm-1": {"q = (1/2, 0, 1/2)": [65, 75, 80, 92, 126, 129, 136, 146, 154, 160, 163, 172, 172, 176, 193, 199, 214, 228, 235, 238, 248, 252, 259, 266, 277, 279, 296, 325, 329, 336, 339, 345, 355, 362, 374, 381, 385, 389, 393, 400, 410, 418, 440, 449, 457, 463, 467, 475, 507, 508, 516, 528, 532, 556, 569, 590, 593, 606, 627, 630], "q = (0, 0, 3/2)": [88, 88, 104, 104, 119, 139, 145, 145, 148, 163, 163, 165, 171, 171, 192, 209, 209, 224, 224, 232, 246, 249, 249, 257, 274, 274, 305, 314, 314, 337, 337, 350, 356, 356, 360, 361, 386, 386, 390, 406, 406, 417, 443, 465, 465, 468, 470, 470, 507, 507, 524, 524, 540, 569, 597, 597, 601, 601, 615, 632], "q = (0, 1/2, 1)": [91, 92, 105, 106, 114, 117, 124, 127, 150, 154, 171, 178, 191, 195, 201, 206, 207, 212, 219, 223, 238, 250, 254, 270, 275, 279, 310, 318, 321, 332, 335, 344, 350, 351, 370, 376, 387, 395, 398, 402, 406, 407, 457, 459, 461, 470, 470, 486, 487, 502, 514, 520, 549, 561, 576, 590, 601, 614, 618, 630]}, "dispersion_cm-1": {"(ζ, 0, 0)": {"ζ = 0": [0, 0, 0, 116, 117, 123, 132, 152, 152, 165, 165, 165, 171, 194, 194, 205, 224, 239, 239, 247, 257, 257, 259, 259, 280, 280, 303, 310, 310, 347, 356, 356, 361, 363, 366, 373, 376, 400, 400, 402, 412, 414, 434, 443, 454, 465, 475, 475, 487, 492, 520, 543, 543, 551, 568, 589, 594, 594, 620, 644], "ζ = 3/4*": [80, 89, 100, 102, 115, 129, 134, 143, 152, 158, 168, 170, 173, 185, 192, 196, 210, 219, 230, 236, 245, 250, 256, 267, 274, 279, 302, 318, 323, 328, 341, 346, 352, 358, 366, 379, 387, 392, 398, 402, 404, 410, 450, 461, 463, 468, 469, 477, 494, 500, 523, 525, 538, 564, 581, 584, 597, 612, 622, 630], "ζ = 3/2": [91, 92, 105, 106, 114, 117, 124, 127, 150, 154, 171, 178, 191, 195, 201, 206, 207, 212, 219, 223, 238, 250, 254, 270, 275, 279, 310, 318, 321, 332, 335, 344, 350, 351, 370, 376, 387, 395, 398, 402, 406, 407, 457, 459, 461, 470, 470, 486, 487, 502, 514, 520, 549, 561, 576, 590, 601, 614, 618, 630]}, "(ζ, ζ, 0)": {"ζ = 0": [0, 0, 0, 116, 117, 123, 132, 152, 152, 165, 165, 165, 171, 194, 194, 205, 224, 239, 239, 247, 257, 257, 259, 259, 280, 280, 303, 310, 310, 347, 356, 356, 361, 363, 366, 373, 376, 400, 400, 402, 412, 414, 434, 443, 454, 465, 475, 475, 487, 492, 520, 543, 543, 551, 568, 589, 594, 594, 620, 644], "ζ = 1/3*": [69, 80, 103, 112, 114, 116, 133, 138, 149, 156, 160, 169, 180, 191, 195, 208, 215, 224, 230, 237, 238, 245, 258, 265, 277, 278, 302, 320, 329, 337, 338, 343, 346, 355, 373, 377, 389, 394, 396, 400, 407, 409, 449, 457, 458, 469, 471, 480, 492, 507, 514, 522, 545, 558, 573, 589, 598, 608, 627, 631], "ζ = 1/2": [91, 92, 105, 106, 114, 117, 124, 127, 150, 154, 171, 178, 191, 195, 201, 206, 207, 212, 219, 223, 238, 250, 254, 270, 275, 279, 310, 318, 321, 332, 335, 344, 350, 351, 370, 376, 387, 395, 398, 402, 406, 407, 457, 459, 461, 470, 470, 486, 487, 502, 514, 520, 549, 561, 576, 590, 601, 614, 618, 630]}, "(0, 0, ζ)": {"ζ = 0": [0, 0, 0, 116, 116, 124, 132, 152, 152, 165, 165, 169, 171, 194, 194, 223, 224, 224, 239, 247, 247, 257, 257, 266, 280, 280, 303, 310, 310, 351, 356, 356, 361, 363, 363, 370, 376, 400, 400, 402, 402, 414, 438, 454, 454, 463, 475, 475, 487, 487, 496, 543, 543, 568, 568, 589, 594, 594, 620, 638], "ζ = 3/4*": [65, 65, 113, 114, 114, 120, 140, 140, 144, 164, 165, 165, 179, 179, 179, 216, 216, 221, 230, 230, 246, 260, 260, 260, 280, 280, 300, 315, 315, 343, 343, 345, 354, 365, 365, 381, 391, 391, 397, 406, 406, 408, 451, 457, 457, 464, 474, 474, 495, 495, 514, 534, 534, 572, 572, 576, 606, 606, 618, 628], "ζ = 3/2": [88, 88, 104, 104, 119, 139, 145, 145, 148, 163, 163, 165, 171, 171, 192, 209, 209, 224, 224, 232, 246, 249, 249, 257, 274, 274, 305, 314, 314, 337, 337, 350, 356, 356, 360, 361, 386, 386, 390, 406, 406, 417, 443, 465, 465, 468, 470, 470, 507, 507, 524, 524, 540, 569, 597, 597, 601, 601, 615, 632]}}, "density_of_states": {"bin_width_cm-1": 40, "percent_of_modes": [0, 2, 6, 8, 9, 8, 9, 4, 9, 9, 5, 10, 5, 4, 6, 5, 0]}, "mean_frequency_cm-1": 335, "mean_frequency_by_element_cm-1": {"Y": 197, "Rh": 238, "O": 420}, "debye_temperature_of_the_mean_frequency_K": 643, "widest_gap_cm-1": 16, "branch_groups": [{"branches": 26, "range_cm-1": [0, 282], "kinetic_energy_percent": {"Y": 63, "O": 19, "Rh": 18}}, {"branches": 16, "range_cm-1": [296, 418], "kinetic_energy_percent": {"O": 89}}, {"branches": 18, "range_cm-1": [434, 644], "kinetic_energy_percent": {"O": 94}}], "zero_point_energy_meV_per_atom": 62.3, "vibrational_free_energy_meV_per_atom": {"50 K": 62, "100 K": 61, "200 K": 52, "298 K": 36, "600 K": -51, "1000 K": -222}, "vibrational_entropy_J_per_K_mol_atoms": {"50 K": 1.0, "100 K": 4.2, "200 K": 12.3, "298 K": 19.4, "600 K": 34.7, "1000 K": 46.9}, "isochoric_heat_capacity_J_per_K_mol_atoms": {"50 K": 2.4, "100 K": 7.6, "200 K": 15.7, "298 K": 19.7, "600 K": 23.4, "1000 K": 24.4}, "isochoric_specific_heat_at_298_K_J_per_g_K": 0.423, "mean_on_site_force_constant_N_per_m": {"Y": 248, "Rh": 435, "O": 182}, "rms_displacement_along_one_axis_at_298_K_Å": {"Y": 0.067, "Rh": 0.057, "O": 0.078}, "rms_displacement_along_one_axis_at_0_K_Å": {"Y": 0.035, "Rh": 0.03, "O": 0.054}, "rms_displacement_by_axis_at_298_K_Å": {"Y": {"c": 0.073, "perpendicular to c": 0.064}, "Rh": {"c": 0.061, "perpendicular to c": 0.054}, "O": {"c": 0.084, "perpendicular to c": 0.075}}}, "structure": {"cell": {"a": 9.46, "c": 10.572}, "sites": [["Y", "18f", 0.0439, 0.2668, 0.1982], ["Rh", "3a", 0, 0, 0], ["Rh", "3b", 0, 0, 0.5], ["O", "18f", 0.0291, 0.1885, 0.885], ["O", "18f", 0.0296, 0.207, 0.4025]], "relaxed_in": "r²SCAN", "starting_structure": "a calculated one from the Alexandria database"}, "ground_state": {"method": "r²SCAN", "program": "dft", "energy_above_hull_meV_per_atom": 32, "magnetic_order": "none"}, "notes_on_the_results": {"notes": ["The zone's boundary is listed only where a wave doubles the cell. The softest mode there has 65% of its kinetic energy on Y, 18% on O and 17% on Rh."]}, "run_times": {"this_property": ["r²SCAN single point (20 atoms, 128 k-points): 24 s on 4 vCPUs (AMD EPYC).", "r²SCAN single point, 95 runs: from 16 s (20 atoms, 128 k-points) to 47 s (40 atoms, 64 k-points) on 16 vCPUs, summing to 55 min.", "r²SCAN DFPT permittivity and Born charges with their ground state (20 atoms, 54 k-points, further k-points of its own for the field's response): 15 s on 16 vCPUs (AMD EPYC).", "phonopy, phonon spectrum and thermal properties from given force constants (20 atoms): 4 s on 4 vCPUs (AMD EPYC).", "phonopy, phonon density of states from given force constants (20 atoms): 2 s on 4 vCPUs (AMD EPYC).", "phonopy, phonon dispersion from given force constants (20 atoms): 2 s on 4 vCPUs (AMD EPYC).", "Together these used 15 vCPU-hours."]}}